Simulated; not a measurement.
{"formula": "CaAlH5", "space_group": "P2_1/c", "property": "refractive index and optical absorption", "method": {"name": "r²SCAN by independent particles, moved to HSE06's gap, without excitons, local fields, phonons or spin–orbit coupling", "program": "dft", "known_error": "In our tests on 54 crystals with direct gaps over 1.2 eV, it missed the refractive index measured below the gap by 3% on average, while Abbe numbers were about a quarter too high, and absorption near the edge was often only half the measured."}, "notes": ["The onsets share the error of HSE06's gap. In our tests on 150 semiconductors to which it gave 1 to 4 eV, HSE06 missed the measured gap by 0.3 eV on average, and was up to about 1 eV too narrow in ionic ones.", "Coordinates of k are in the reciprocal axes of the conventional cell.", "The remaining notes are on the crystal's structure and ground state.", "The gap in r²SCAN is typically 20 to 30% too narrow, by our tests."], "structure": {"cell": {"a": 8.309, "b": 6.901, "c": 12.346, "beta": 128.4}, "sites": [["Ca", "4e", 0.1595, 0.2296, 0.3497], ["Ca", "4e", 0.2815, 0.7693, 0.0433], ["Al", "4e", 0.2863, 0.2196, 0.6579], ["Al", "4e", 0.3059, 0.6921, 0.3106], ["H", "4e", 0.0612, 0.2137, 0.6308], ["H", "4e", 0.111, 0.7115, 0.1395], ["H", "4e", 0.1503, 0.5639, 0.3359], ["H", "4e", 0.1957, 0.6135, 0.8373], ["H", "4e", 0.2356, 0.057, 0.5381], ["H", "4e", 0.2281, 0.0979, 0.0461], ["H", "4e", 0.3842, 0.0296, 0.7875], ["H", "4e", 0.389, 0.1444, 0.3027], ["H", "4e", 0.4531, 0.6965, 0.7759], ["H", "4e", 0.4961, 0.6951, 0.4826]], "relaxed_in": "r²SCAN", "starting_structure": "a measured one from the Crystallography Open Database"}, "values": {"refractive_index_at_long_wavelengths": 1.97, "electronic_permittivity": 3.87, "refractive_index_at_589_nm": 2.03, "refractive_index_at_589_nm_by_polarisation": {"along b": 2.0, "at 52° from a": 2.03, "at 14° from c": 2.05}, "birefringence_at_long_wavelengths": 0.044, "birefringence_at_589_nm": 0.047, "abbe_number": 22, "onset_of_direct_absorption_at_1_per_μm_eV": 4.4, "onset_above_band_gap_eV": 0.77, "onset_of_direct_absorption_at_10_per_μm_eV": 4.9, "direct_absorption_at_589_nm_per_μm": 0, "efficiency_of_an_ideal_solar_cell_0.5_μm_thick_by_direct_absorption_percent": 0.0}, "ground_state": {"method": "r²SCAN", "program": "dft", "energy_above_hull_meV_per_atom": 0, "magnetic_order": "none"}, "notes_on_the_results": {"notes": ["Every transition is moved up by 0.63 eV, which makes the least direct gap 3.99 eV, as in HSE06. The band gap in HSE06 is 3.62 eV, and without phonons nothing is absorbed between the two.", "The transition across r²SCAN's least direct gap, at a point near k = (0.07, 0, 0.06), is forbidden or nearly so: its Kane energy 2|p|²/m is under 0.01 eV. The first transition at that point whose mean Kane energy is 1 eV or more lies 1.01 eV higher.", "Direct absorption that is under 1 per μm, but can still matter in a thick piece, begins at the least direct gap of 3.99 eV.", "Some polarisation reaches 1 per μm at 4.24 eV, and at 4.47 eV all of them do, a spread of 0.23 eV. The first polarisation lies at 26° from a and the last at 49° from c, 54° apart. In between, the strongest absorption falls back to 1.4 per μm, at 4.32 eV.", "Up to 11 eV, the mean ε₂, smoothed, has a peak of 6.6 at 7.2 eV."]}, "run_times": {"this_property": ["HSE06 single point with band energies (56 atoms, 24 k-points, bands at 5 k-points): 25 s on 32 vCPUs (AMD EPYC).", "r²SCAN single point with independent-particle optics, 2 runs (56 atoms, 36 k-points): 18 s (1 k-point for the optics, 119 empty bands) and 4.5 min (175 empty bands) on 16 vCPUs (AMD EPYC).", "Together these used 90 vCPU-minutes."]}}